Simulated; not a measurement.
{"material": "amorphous Al₅₃Hf₄₇ oxide", "family": "amorphous high-κ oxides", "design": {"base": "Al", "second": "Hf", "second_percent": 47, "third": null, "third_percent": 0, "fourth": null, "fourth_percent": 0, "nitrogen": 0}, "nominal_atomic_percent": {"Al": 19.38, "Hf": 17.18, "O": 63.44}, "method": "One cell of this glass, which learned potentials quenched from the melt and DFT then relaxed. One cell's values scatter about the glass's. Springs kept the hot anions from pairing. So fast a quench leaves more disorder than a real glass has, and the composition may really crystallise or unmix. VASP then calculated the cells in r²SCAN+rVV10 at one k-point, without spin. A cell counts as relaxed if no force is over 0.15 eV/Å. A learned potential proposes how the ions follow a strain or a field, and directions in which it slides are pinned. That can leave one cell's modulus a fifth too high. The moduli are Voigt's averages, an upper bound. Neighbours are counted within 1.32 times the cation's usual distance to its three nearest anions, and their means are over the cations. The mean bond length averages each kind of bond's median. The formation energy is from the elements' crystals and molecules, whose runs had their own cutoff and k-meshes, with no correction. The electrons' responses are plain r²SCAN's. The spectrum is of independent electrons on a finer mesh, with the empty bands raised by HSE06's shift. Tauc's line is fitted where α is 30,000 to 200,000 per cm, and no gap is given where it ends well below the cells' lowest transitions. The index is at 633 nm, from ε∞ in a finite field, with that spectrum's dispersion.", "check_against_measurements": {"summary": "Against measurements on dense films and bulk glasses of oxides and oxynitrides, this method's mean error, and its root-mean-square error in a change, were: density 1% low and 5% (45 cases); Young's modulus 18% low and 21% (29 cases); index 1% high and 3% (34 cases); dielectric constant κ 3% low and 37% (76 cases); Tauc gap 13% low and 23% (31 cases, and 1 with no value). Over amorphous materials of all sorts, they were 1% high and 2% for 50 bond lengths, and 1% high and 13% for 53 coordination numbers. No formation energy or thermal conductivity was compared.", "properties": {"density": {"bar": "met", "least_change_taken_as_resolved": "12%"}, "Young's modulus": {"bar": "missed, with an error in a change of 21% (23% among films), against a bar of 11% and 64% for predicting no change", "least_change_taken_as_resolved": "26%"}, "refractive index": {"bar": "missed, with an error in a change of 4.1% among films, against a bar of 3.5% and 19% for predicting no change", "least_change_taken_as_resolved": "7%"}, "dielectric constant κ": {"bar": "missed, with an error in a change of 37% (45% among films), against a bar of 15% and 90% for predicting no change", "least_change_taken_as_resolved": "57%"}, "Tauc gap": {"bar": "missed, with an error in a change of 23%, against a bar of 9% and 39% for predicting no change", "least_change_taken_as_resolved": "26%"}, "mean bond length": {"bar": "missed, with an error in a change of 2.7% among films, against a bar of 2% and 22% for predicting no change", "least_change_taken_as_resolved": "4%"}, "mean coordination number": {"bar": "missed, with an error in a change of 13% (15% among films), against a bar of 10% and 69% for predicting no change", "least_change_taken_as_resolved": "17%"}}}, "atoms_in_the_cell": {"Al": 20, "Hf": 17, "O": 64}, "density_g_per_cm3": 6.393, "youngs_modulus_gpa": 142.519, "mean_coordination": 5.459, "mean_bond_length_angstrom": 1.974, "formation_energy_ev_per_atom": -3.465, "static_dielectric_constant": 12.189, "refractive_index": 1.878, "tauc_gap_ev": 5.839, "bulk_modulus_gpa": 129.106, "shear_modulus_gpa": 54.148, "electronic_dielectric_constant": 3.447, "hse06_gap_between_levels_at_gamma_ev": 5.592, "failures": [], "structure_from_the_learned_potential": {"cubic_cell_side_angstrom": 10.63, "positions_angstrom": {"Al": [[1.394, 9.318, 9.698], [5.583, 9.501, 9.642], [3.514, 0.404, 5.977], [9.779, 3.275, 8.712], [3.785, 4.124, 7.888], [2.375, 6.277, 9.57], [9.417, 10.415, 5.648], [6.625, 3.991, 8.453], [2.149, 1.718, 8.362], [3.402, 10.182, 0.828], [5.943, 3.659, 5.458], [8.214, 2.386, 6.178], [4.337, 8.605, 7.033], [0.931, 4.164, 6.829], [0.637, 5.434, 3.363], [6.338, 0.875, 7.405], [5.952, 8.29, 1.794], [7.205, 7.329, 7.705], [7.35, 5.75, 2.389], [6.346, 2.682, 2.236]], "Hf": [[5.019, 2.301, 10.298], [3.444, 5.068, 4.689], [10.365, 5.282, 0.567], [0.056, 2.567, 3.724], [0.913, 10.226, 2.572], [1.758, 8.146, 5.313], [10.207, 7.566, 8.096], [5.301, 6.303, 10.114], [8.796, 10.341, 8.663], [5.596, 7.223, 4.734], [8.739, 8.278, 0.35], [8.866, 1.642, 0.55], [9.191, 5.46, 5.672], [3.285, 2.095, 3.219], [6.174, 0.031, 4.454], [2.806, 7.367, 2.129], [8.966, 8.24, 3.525]], "O": [[4.525, 3.287, 4.374], [9.992, 9.546, 7.13], [6.726, 5.902, 8.584], [3.687, 7.371, 5.792], [9.502, 1.626, 5.119], [3.792, 5.671, 8.709], [3.384, 2.836, 9.122], [5.371, 3.909, 7.176], [6.032, 7.975, 6.574], [6.464, 1.894, 5.814], [5.417, 5.345, 5.231], [6.716, 10.27, 8.608], [6.006, 6.447, 1.462], [1.464, 1.205, 3.94], [10.564, 9.499, 4.462], [6.413, 8.272, 10.595], [7.422, 6.722, 3.946], [0.153, 4.129, 5.197], [1.226, 5.043, 9.922], [1.899, 6.35, 4.208], [7.81, 4.003, 5.4], [2.189, 8.876, 3.393], [10.289, 9.195, 9.654], [9.558, 1.494, 9.286], [10.177, 4.999, 7.565], [5.626, 8.911, 3.618], [4.674, 0.212, 10.413], [8.759, 6.431, 1.541], [4.19, 6.482, 3.293], [7.633, 8.727, 2.101], [0.578, 7.081, 6.415], [2.593, 0.761, 1.775], [1.107, 6.26, 1.82], [2.888, 1.733, 6.789], [10.32, 4.155, 2.499], [3.432, 6.621, 0.332], [9.76, 6.719, 9.937], [0.74, 2.794, 7.951], [9.434, 3.637, 10.439], [1.9, 9.175, 0.77], [8.23, 8.28, 8.784], [8.58, 6.997, 6.692], [2.118, 3.795, 3.513], [7.11, 4.105, 2.717], [4.125, 0.611, 4.331], [8.217, 3.33, 7.804], [8.384, 10.382, 0.127], [2.627, 4.53, 6.563], [10.14, 1.283, 2.138], [6.128, 2.106, 8.661], [2.758, 9.519, 6.461], [8.022, 9.669, 4.773], [2.021, 0.233, 9.248], [9.938, 6.466, 4.077], [8.193, 0.72, 6.955], [1.605, 7.735, 8.895], [4.293, 8.825, 1.49], [4.55, 8.382, 8.77], [10.109, 8.88, 1.932], [5.684, 4.259, 10.041], [5.126, 10.417, 6.554], [4.619, 2.598, 1.709], [6.72, 1.243, 3.126], [6.964, 2.179, 0.645]]}}, "structure_relaxed_by_dft": {"cubic_cell_side_angstrom": 10.61, "positions_angstrom": {"Al": [[1.387, 9.302, 9.678], [5.573, 9.483, 9.634], [3.506, 0.388, 5.953], [9.753, 3.282, 8.692], [3.777, 4.124, 7.865], [2.379, 6.263, 9.554], [9.401, 10.394, 5.645], [6.609, 3.982, 8.443], [2.134, 1.721, 8.339], [3.393, 10.169, 0.822], [5.934, 3.649, 5.448], [8.203, 2.379, 6.173], [4.312, 8.559, 7.027], [0.916, 4.184, 6.82], [0.667, 5.392, 3.36], [6.319, 0.864, 7.389], [5.94, 8.277, 1.799], [7.189, 7.325, 7.691], [7.349, 5.738, 2.395], [6.332, 2.673, 2.22]], "Hf": [[4.992, 2.302, 10.275], [3.444, 5.076, 4.687], [10.344, 5.272, 0.574], [0.048, 2.563, 3.719], [0.916, 10.217, 2.562], [1.728, 8.129, 5.293], [10.181, 7.536, 8.082], [5.297, 6.298, 10.101], [8.781, 10.322, 8.65], [5.59, 7.214, 4.724], [8.717, 8.27, 0.349], [8.851, 1.647, 0.547], [9.165, 5.472, 5.632], [3.273, 2.107, 3.216], [6.17, 0.029, 4.451], [2.796, 7.355, 2.133], [8.965, 8.223, 3.509]], "O": [[4.505, 3.277, 4.38], [9.986, 9.518, 7.115], [6.713, 5.893, 8.564], [3.674, 7.335, 5.781], [9.496, 1.617, 5.122], [3.793, 5.668, 8.687], [3.36, 2.846, 9.099], [5.361, 3.911, 7.159], [6.01, 7.957, 6.567], [6.449, 1.885, 5.798], [5.422, 5.329, 5.199], [6.7, 10.242, 8.591], [6.0, 6.437, 1.481], [1.47, 1.216, 3.94], [10.555, 9.476, 4.465], [6.414, 8.253, 10.577], [7.439, 6.693, 3.969], [0.15, 4.146, 5.18], [1.222, 5.031, 9.896], [1.908, 6.353, 4.19], [7.802, 3.989, 5.39], [2.195, 8.871, 3.394], [10.267, 9.177, 9.636], [9.544, 1.495, 9.265], [10.119, 4.982, 7.557], [5.616, 8.892, 3.604], [4.665, 0.217, 10.389], [8.755, 6.43, 1.56], [4.194, 6.486, 3.294], [7.618, 8.712, 2.107], [0.572, 7.026, 6.401], [2.581, 0.765, 1.769], [1.114, 6.237, 1.813], [2.888, 1.716, 6.775], [10.293, 4.142, 2.484], [3.43, 6.601, 0.341], [9.731, 6.708, 9.925], [0.729, 2.795, 7.923], [9.401, 3.633, 10.423], [1.895, 9.154, 0.771], [8.215, 8.266, 8.771], [8.561, 6.998, 6.674], [2.097, 3.822, 3.497], [7.108, 4.088, 2.714], [4.121, 0.613, 4.31], [8.186, 3.304, 7.798], [8.368, 10.368, 0.127], [2.615, 4.528, 6.549], [10.122, 1.274, 2.138], [6.09, 2.095, 8.638], [2.748, 9.483, 6.448], [8.011, 9.65, 4.764], [2.009, 0.244, 9.245], [9.955, 6.462, 4.049], [8.173, 0.702, 6.933], [1.603, 7.718, 8.881], [4.288, 8.816, 1.478], [4.545, 8.349, 8.77], [10.1, 8.87, 1.926], [5.669, 4.253, 10.029], [5.121, 10.381, 6.524], [4.607, 2.592, 1.708], [6.716, 1.236, 3.11], [6.945, 2.177, 0.625]]}}, "run_times": ["melt and quench on the learned potential PET-MAD-S 1.6 (with VASP's single points, to correct its pressure), 4 runs (101 to 104 atoms): 5,736 to 6,115 s each on 4 vCPUs (AMD EPYC, Intel Xeon).", "r²SCAN+rVV10 relaxation in VASP, 6 runs (96 to 104 atoms): 186 to 464 s each on 16 vCPUs (AMD EPYC, Intel Xeon).", "r²SCAN response to a field in VASP, 4 runs (101 to 104 atoms): 757 to 1,587 s each on 16 vCPUs (AMD EPYC, Intel Xeon).", "r²SCAN+rVV10 force constants in VASP, 4 runs (101 to 104 atoms): 486 to 679 s each on 16 vCPUs (AMD EPYC, Intel Xeon).", "r²SCAN+rVV10 elastic constants in VASP, 6 runs (96 to 104 atoms): 682 to 1,216 s each on 16 vCPUs (AMD EPYC, Intel Xeon).", "HSE06 levels in VASP, 4 runs (101 to 104 atoms): 131 to 141 s each on 16 vCPUs (AMD EPYC).", "r²SCAN optical spectrum in VASP, 4 runs (101 to 104 atoms): 570 to 991 s each on 16 vCPUs (AMD EPYC).", "melt and quench on the learned potential PET-MAD-S 1.6, 2 runs (96 to 104 atoms): 3,591 to 3,910 s each on 4 vCPUs (Intel Xeon)."]}